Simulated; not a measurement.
{"formula": "Nb3TeI7", "space_group": "P3m1", "property": "point defect", "of": {"defect": "Nb vacancy"}, "method": {"name": "HSE06 supercell at one k-point, with the atoms held where r²SCAN+rVV10 left them after a search in PBEsol, and corrected for its size", "program": "VASP 6.6.1, with our DFT code for the band gap and the permittivities, and pydefect 0.10.1 for the correction"}, "notes": ["Charges from +3 to −3 were calculated, in a supercell of 55 atoms whose images lie 10.3 Å apart. There, at one mean-value k-point, away from Γ, VASP relaxed 14 defect structures with PBEsol, and then, with r²SCAN+rVV10, the best at each charge that the defect held. A relaxation stops, often at its first step in the second functional, once it is predicted to gain under 4 meV more in the first or 8 meV in the second, and that gain is counted. One that runs out of steps may have up to 50 meV left. The size correction (after Kumagai and Oba) uses a static permittivity of 7.4 to 11.0 by axis."], "caution": "Some of these results are doubtful; see the notes after them.", "structure": {"cell": {"a": 7.67, "c": 6.949}, "sites": [["Nb", "3d", 0.132, 0.868, 0], ["Te", "1a", 0, 0, 0.2971], ["I", "1b", "1/3", "2/3", 0.7865], ["I", "3d", 0.5012, 0.4988, 0.2229], ["I", "3d", 0.8309, 0.1691, 0.7363]], "relaxed_in": "r²SCAN+rVV10", "starting_structure": "a calculated one from the Materials Project"}, "values": {"host_band_gap_eV": 1.17, "stable_charges": [0, -1], "further_charges_may_be_stable": true, "transition_levels": [{"charges": "0/-1", "above_valence_band_eV": 0.6, "below_conduction_band_eV": 0.57}]}, "ground_state": {"method": "r²SCAN+rVV10", "program": "our DFT code", "energy_above_hull_meV_per_atom": 0, "magnetic_order": "none"}, "notes_on_the_results": {"notes": ["VASP then ran HSE06 on three of the defect's structures and on the perfect cell, with the atoms held. Those are the states that were stable in r²SCAN or might become so, and the hybrid hasn't tested any other charge. The valence-band top is the perfect cell's highest level, moved by r²SCAN's step from its k-point to the true top, and the gap of 1.2 eV is HSE06's by our DFT code. These values leave out spin–orbit coupling, which narrows the ground state's gap by 0.07 eV.", "As the Fermi level rises through the gap, the defect's charge goes from 0 to −1. (0/−1) lies 0.60 eV above the valence-band top and 0.57 eV below the conduction-band bottom. No positive state was found to be stable in the gap.", "Counting from the valence-band top, the study from r²SCAN+rVV10's energies, in the same gap, has (0/−1) not settled.", "At a charge of 0, with one unpaired electron and 79% of the atoms' spin on two Nb, its nearest Te (at first 2.71 Å away) moves about 0.15 Å inwards, its 5 nearest I (at first 2.75 to 3.06 Å away) move by up to 0.2 Å outwards and 0.1 Å inwards, and its 2 nearest Nb (at first 3.04 Å away) move about 0.1 Å outwards. At a charge of −1, its nearest Te (at first 2.71 Å away) moves about 0.25 Å inwards, its 5 nearest I (at first 2.75 to 3.06 Å away) move by up to 0.2 Å outwards and 0.1 Å inwards, and its 2 nearest Nb (at first 3.04 Å away) move about 0.1 Å outwards.", "At a charge of 0, HSE06 leaves a force of 1.0 eV/Å, net of any in the perfect cell, on an atom, so that state might gain up to some tenths of an eV by relaxing.", "The study in r²SCAN has these doubts, which the hybrid hasn't tested. Two or more of the vacancy's holes can bond the anions around it in many ways, and the search began from few of those. In our tests on cations' vacancies a wider one lowered some states by over 1 eV, and changed the stable charges of 25 of 38, mostly by adding a positive one low in the gap. So at the charges that hold that many holes the energy may be too high, and a stable charge or a level may be missing or wrong.", "The remaining notes are on the crystal's structure and ground state.", "At its size, the gap in r²SCAN+rVV10 is typically 20 to 40% too narrow, by our tests, and can be under half the real one."], "on_the_method": {"known_error": "This sort of defect wasn't checked systematically, but donors' levels deeper than 0.1 eV were 0.3 eV from measured ones on average, and anion vacancies' 0.5 eV."}}, "run_times": {"this_property": ["Our DFT code, r²SCAN single point, 2 runs (11 atoms): 13 s (36 k-points) and 23 s (150 k-points) on 4 vCPUs (AMD EPYC).", "Our DFT code, r²SCAN single point with band energies (11 atoms, 80 k-points, bands at 51 k-points): 15 s on 16 vCPUs (AMD EPYC).", "Our DFT code, r²SCAN single point with band energies (11 atoms, 80 k-points, bands at 10 k-points): 17 s on 4 vCPUs (AMD EPYC).", "Our DFT code, HSE06 single point (11 atoms, 48 k-points): 76 s on 16 vCPUs (Intel Xeon).", "Our DFT code, r²SCAN single point with band energies (11 atoms, 80 k-points, bands at 4 k-points): 14 s on 4 vCPUs (Intel Xeon).", "Our DFT code, r²SCAN DFPT Γ-point phonons, permittivity and Born charges with their ground state (11 atoms, 150 k-points, further k-points of its own for the field's response): 2.4 min on 16 vCPUs (Intel Xeon).", "pydefect, finite-size charge corrections, 17 runs: 2 to 3 s each on 4 vCPUs, summing to 37 s.", "Its runs, timed or not, include those on the perfect crystal, and the semilocal search for the defect's structures."]}}